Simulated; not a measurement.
{"formula": "MnCu4Sn", "space_group": "F-43m", "property": "Mössbauer parameters", "of": {"nucleus": "119Sn"}, "method": {"name": "r²SCAN", "program": "dft", "known_error": "In our tests its isomer shifts missed 27 measured ones by 0.12 mm/s on average, and its splittings were typically a quarter off, and too large for tin(II)."}, "notes": ["The parameters are for atoms at rest. The splitting has the sign of eQVzz, for the excited nucleus's tabulated quadrupole moment Q of −132 mb (Stone, IAEA, INDC(NDS)-0833, 2021).", "The hyperfine field rests on the calculated magnetic order, leaves out its orbital and dipolar parts, and isn't given as a value. At Sb in Pd₂MnSb it was 15% too large (Phys. Rev. C 13, OSTI 7362589).", "The isomer shift is against CaSnO₃ or SnO₂, from the density at the nucleus by a straight line that is fitted to measured shifts. How well it ranks similar crystals hasn't been tested.", "Spin–orbit coupling is left out, which can move the gradients at and beside Sn. In our tests it moved some heavy elements' by next to nothing, and Bi's in Bi₂Se₃ by over half.", "The gradients are those of the magnetic state, whose order, uneven filling of the orbitals or slight distortion can give a site a gradient or an asymmetry that the structure's symmetry forbids.", "The remaining notes are on the crystal's structure and ground state.", "r²SCAN can give a metal moments that are too large, or that the real one lacks, and can choose the wrong order."], "caution": "The crystal's structure or ground state is in some doubt; see the notes after the results.", "structure": {"cell": {"a": 6.924}, "sites": [["Mn", "4a", 0, 0, 0], ["Cu", "16e", 0.6256, 0.6256, 0.6256], ["Sn", "4c", 0.25, 0.25, 0.25]], "relaxed_in": "r²SCAN", "starting_structure": "a calculated one from the Materials Project"}, "values": {"sites": {"Sn": {"isomer_shift_mm_per_s": 1.5, "quadrupole_splitting_mm_per_s": -0.02, "Vzz_1e21_V_per_m2": 0.21, "asymmetry": 0, "Vzz_axis": "along ⟨111⟩ (towards a neighbouring Mn)", "contact_hyperfine_field_T": null}}}, "ground_state": {"method": "r²SCAN", "program": "dft", "energy_above_hull_meV_per_atom": 5, "magnetic_order": "antiferromagnetic"}, "notes_on_the_results": {"notes": ["At Sn the calculation gives a contact hyperfine field of size 3.2 T.", "By Löwdin's projections, Sn's valence shell holds 1.54 s and 3.56 p electrons, of which the p orbital along the axis of Vzz holds 1.19 electrons, and the two across it 1.19 each on average. These counts move charge from anions to cations, so they compare only between sites with like neighbours, and to about 0.03 electron. So small an imbalance says little about the gradient. In a few test crystals an s electron was worth about +3.6 mm/s of shift, and a p electron −0.4.", "The structure's symmetry would allow no gradient at Sn, but the magnetic order, or a distortion too slight to be shown, breaks that symmetry.", "The remaining notes are on the crystal's structure and ground state.", "In its magnetic order, a distortion strains the crystal by up to 0.3%, which is averaged out in the structure that is given."]}, "run_times": {"this_property": ["r²SCAN single point with electric field gradients, 2 runs (12 atoms, spin-polarised): 21 s (500 k-points) and 43 s (1,323 k-points) on 16 vCPUs (AMD EPYC).", "r²SCAN single point (12 atoms, 500 k-points, spin-polarised): 24 s on 16 vCPUs (AMD EPYC).", "Together these used 23 vCPU-minutes."]}}